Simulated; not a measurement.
{"formula": "Ba2PdH4", "space_group": "Pnma", "property": "Seebeck coefficient against doping and temperature", "of": {"carriers": "electrons"}, "method": {"name": "Boltzmann equation at a constant relaxation time, on r²SCAN's bands with spin–orbit coupling", "program": "The DFT code and BoltzTraP2 26.3.1", "known_error": "In our only tests with gaps over 1 eV in r²SCAN, on three oxides and TiCoSb, whose gaps reach 2.2 eV, it fell short of all 14 measured coefficients, typically by a third. Our checks add no k-points between the lines that a note describes, so a value can occasionally be off by several times what they show, above all where many bands cross near an edge, as in a supercell."}, "notes": ["Each mass is that of one parabolic band with as many electrons and the same conductivity or Seebeck coefficient.", "The values without an axis are for grains of all orientations side by side.", "While one sign of carrier conducts, the coefficient depends on how the relaxation time changes with energy, and not on its length. The second set of values has scattering in proportion to the density of states, which in doped crystals missed measurements by more, nearly always falling short, and sometimes had the wrong sign.", "Doping only moves the Fermi level in the static crystal's bands, which is crude at 10²¹ per cm³. Phonon drag and polarons are left out, and whether the crystal can be so doped or so heated isn't calculated.", "The remaining notes are on the crystal's structure and ground state.", "The gap in r²SCAN is typically 20 to 30% too narrow, by our tests."], "caution": "Some of these results are doubtful; see the notes after them.", "structure": {"cell": {"a": 8.052, "b": 5.775, "c": 10.183}, "sites": [["Ba", "4c", 0.0131, 0.25, 0.1668], ["Ba", "4c", 0.3539, 0.25, 0.9034], ["Pd", "4c", 0.259, 0.25, 0.5804], ["H", "4c", 0.1715, 0.25, 0.4196], ["H", "4c", 0.4764, 0.25, 0.6112], ["H", "8d", 0.1787, 0.5048, 0.6561]], "relaxed_in": "r²SCAN", "starting_structure": "a calculated one from the Materials Project"}, "values": {"net_doping_per_cm3": [1e+18, 1e+19, 1e+20, 1e+21], "seebeck_coefficient_microvolt_per_K": {"300 K": [-625, -429, -242, -90], "600 K": [-725, -527, -331, -148], "900 K": [-771, -572, -375, -182]}, "seebeck_coefficient_with_scattering_by_density_of_states_microvolt_per_K": {"300 K": [-515, -320, -152, -48], "600 K": [-646, -448, -256, -95], "900 K": [-708, -510, -314, -133]}, "seebeck_coefficient_by_axis_microvolt_per_K": {"a": {"300 K": [-622, -425, -241, -96], "600 K": [-731, -532, -337, -156], "900 K": [-776, -578, -380, -188]}, "b": {"300 K": [-631, -435, -251, -94], "600 K": [-733, -534, -338, -153], "900 K": [-778, -580, -382, -189]}, "c": {"300 K": [-627, -429, -238, -77], "600 K": [-713, -515, -318, -134], "900 K": [-756, -558, -360, -168]}}, "conductivity_over_relaxation_time_1e18_per_ohm_m_s": {"300 K": [0.029, 0.28, 2.7, 24], "600 K": [0.024, 0.23, 2.3, 21], "900 K": [0.02, 0.2, 1.9, 18]}, "conductivity_over_relaxation_time_by_axis_1e18_per_ohm_m_s": {"a": {"300 K": [0.038, 0.38, 3.6, 31], "600 K": [0.032, 0.32, 3.1, 29], "900 K": [0.027, 0.27, 2.7, 25]}, "b": {"300 K": [0.018, 0.18, 1.7, 16], "600 K": [0.016, 0.16, 1.6, 14], "900 K": [0.014, 0.14, 1.3, 13]}, "c": {"300 K": [0.03, 0.3, 2.9, 23], "600 K": [0.023, 0.23, 2.3, 19], "900 K": [0.018, 0.18, 1.8, 16]}}, "undoped_seebeck_coefficient_microvolt_per_K": {"900 K": -481}, "undoped_seebeck_coefficient_with_scattering_by_density_of_states_microvolt_per_K": {"900 K": -586}, "undoped_seebeck_coefficient_by_axis_microvolt_per_K": {"a": {"900 K": -408}, "b": {"900 K": -581}, "c": {"900 K": -524}}, "undoped_conductivity_over_relaxation_time_1e18_per_ohm_m_s": {"900 K": 0.00016}, "undoped_conductivity_over_relaxation_time_by_axis_1e18_per_ohm_m_s": {"a": {"900 K": 0.00023}, "b": {"900 K": 0.00011}, "c": {"900 K": 0.00014}}, "undoped_carriers_of_each_sign_per_cm3": {"900 K": 5700000000000000.0}, "fermi_level_above_the_conduction_band_bottom_eV": {"300 K": [-0.11, -0.05, 0.01, 0.12], "600 K": [-0.3, -0.18, -0.06, 0.09], "900 K": [-0.51, -0.33, -0.15, 0.05]}, "conductivity_mass_in_electron_masses": {"300 K": [0.99, 0.99, 1.0, 1.2], "600 K": [1.2, 1.2, 1.2, 1.4], "900 K": [1.4, 1.4, 1.5, 1.6]}, "seebeck_mass_in_electron_masses": {"300 K": [2.8, 2.8, 3.0, 3.2], "600 K": [3.0, 3.0, 3.0, 3.0], "900 K": [2.9, 2.9, 2.8, 2.7]}, "highest_power_factor_over_relaxation_time_1e10_W_per_m_K2_s": {"300 K": 21, "600 K": 46, "900 K": 59}, "doping_at_that_power_factor_per_cm3": {"300 K": 4e+20, "600 K": 8e+20, "900 K": 1e+21}, "seebeck_coefficient_at_that_power_factor_microvolt_per_K": {"300 K": -137, "600 K": -165, "900 K": -182}, "gap_of_these_bands_eV": 1.85}, "ground_state": {"method": "r²SCAN", "program": "dft", "energy_above_hull_meV_per_atom": 0, "magnetic_order": "none"}, "notes_on_the_results": {"notes": ["The bands have a gap of 1.85 eV, against a gap of 1.87 eV without spin–orbit coupling.", "Within 0.3 eV of their bottom, the conduction bands have minima at the zone-boundary point k = (0, 0.5, 0.5) (one valley, shared by 2 bands), at a point near k = (0, 0.42, 0) (2 valleys, 0.03 eV higher), at the zone-boundary point k = (0, 0.5, 0.5) (one valley, shared by 2 bands, 0.09 eV higher) and at the zone-boundary point k = (0.5, 0, 0) (one valley, shared by 2 bands, 0.17 eV higher). Here k is in the reciprocal axes of the conventional cell. Valleys with a barrier of under 15 meV between them count as one. Where two bands cross, the interpolation can make the crossing look like a valley.", "The sums count the calculated bands' states within 1.2 eV of the band edges, with BoltzTraP2's limit on the Fermi function's argument (fd._FD_XMAX) set to 60. For the second set, our script finds the mean squared velocity at each energy in bins of 0.005 meV, on up to eight randomly shifted k-meshes.", "BoltzTraP2 interpolated the bands from 459 k-points that symmetry leaves distinct, and misses further points near the edges by about 1 meV. The crystal's lattice planes lie up to 10.2 Å apart, so each k-point near a band edge was put on a line of 12 across the zone, at right angles to those planes. As a check, the sums were repeated with lines of half as many, and with a Fourier series that is smoother from one line to the next, each time with other random shifts. That changes the given tables of Seebeck coefficients and conductivities by 2% or less, with a coefficient's size taken as at least 86 μV/K and at most 500.", "The undoped values hang on the gap, and the coefficient above all on the assumption that electrons and holes have the same relaxation time. At 900 K they hold only for a perfect crystal, since a real one's defects can outnumber so few carriers. At 300 and 600 K so few carriers cross the gap that they aren't given.", "The highest power factor is sought among the dopings of 10¹⁷ to 10²¹ per cm³ that give the coefficient the carriers' own sign, and leave the Fermi level within 0.5 eV of the gap. At 900 K it is still rising at one of those limits."]}, "run_times": {"this_property": ["r²SCAN+SOC single point with band energies, 4 runs (28 atoms, 24 k-points): from 18 s (bands at 9 k-points) to 73 s (bands at 104 k-points) on 16 vCPUs, summing to 2.7 min.", "r²SCAN+SOC single point with band energies, 2 runs (28 atoms, 24 k-points, bands at 146 k-points): 4.0 to 6.0 min each on 16 vCPUs (Intel Xeon).", "BoltzTraP2, band interpolation and Boltzmann transport, 3 runs (28 atoms, 24 bands): from 27 s (459 irreducible k-points) to 42 s (337 irreducible k-points) on 4 vCPUs (Intel Xeon), summing to 1.8 min.", "BoltzTraP2, band interpolation and search for valleys (28 atoms, 24 bands, 173 irreducible k-points): 5 s on 4 vCPUs (Intel Xeon).", "Together these used 3.5 vCPU-hours."]}}